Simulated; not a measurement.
{"formula": "Ca2PdSi", "space_group": "Amm2", "property": "orbital make-up of the electronic states", "method": {"name": "r²SCAN, with Löwdin's projections of the states", "program": "our DFT code", "known_error": "In our tests on 61 crystals, our DFT code and VASP agreed within 0.05 eV on a centre and 1 point on a share nine times in ten, but another choice of orbitals often changes a share by 10 to 60% of itself, and typically moves a centre by 0.1 eV, or by 0.3 for an early metal's d and 0.7 for a metal's p."}, "notes": ["Our DFT code projects the states on free atoms' orbitals, made orthogonal by Löwdin's method, and our own script averages over energy, so counts and shares are approximate.", "A shell's centre is the mean energy of the middle 80% of its filled states, over all its element's atoms, and its marks are the means around their 10% and 90% points. Its count includes its share of the bonds, so a formally empty shell has one too.", "Energies are from the Fermi level, and states are counted down to −12 eV, or −17 for Si 3p. A shell may have gaps between its marks, so its centre is a mean and needn't be a level. Weight in a distant band can pull a mark far out, and the centre too.", "Densities of states are of both spins, and are converged to about 5%, except beside narrow peaks and in dips. Those at the Fermi level are averaged over about 0.1 eV, so beside a steep edge they take in its tail.", "The rest of the states lies in shells that aren't named, such as most elements' outer s, or in no orbital, as between the atoms. Most metals' empty p shells aren't projected on, so their neighbours' counts and shares take in part of that weight.", "The empty d shell of Ca is projected on for the shares, and not for the counts.", "The d shell of Ca is wide enough to take in part of the neighbours' states, so its weight at the Fermi level can be too high."], "structure": {"cell": {"a": 4.338, "b": 4.575, "c": 9.992}, "sites": [["Ca", "2a", 0, 0, 0], ["Ca", "2b", 0.5, 0, 0.2899], ["Pd", "2a", 0, 0, 0.696], ["Si", "2b", 0.5, 0, 0.5969]], "relaxed_in": "r²SCAN", "starting_structure": "a calculated one from the Alexandria database"}, "values": {"filled_shells": {"Pd 4d": {"electrons_per_atom": 9.5, "centre_eV": -3.46, "lower_mark_eV": -4.3, "upper_mark_eV": -2.3}, "Si 3p": {"electrons_per_atom": 3.8, "centre_eV": -2.18, "lower_mark_eV": -4.3, "upper_mark_eV": -0.4}}, "states_at_the_fermi_level_per_eV_per_atom": 0.54, "mean_states_per_eV_per_atom_in_ranges_from_the_fermi_level": {"−1.5 to 0 eV": 0.5, "−0.3 to 0 eV": 0.47, "0 to 0.3 eV": 0.63, "0 to 1.5 eV": 0.58}, "shares_at_the_fermi_level_percent": {"Ca 3d": 38, "Si 3p": 31, "Pd 4d": 11, "the rest": 20}, "states_at_the_fermi_level_per_eV_per_atom_of_its_element": {"Ca 3d": 0.41, "Pd 4d": 0.23, "Si 3p": 0.66}}, "ground_state": {"method": "r²SCAN", "program": "our DFT code", "energy_above_hull_meV_per_atom": 67, "magnetic_order": "none"}, "notes_on_the_results": {"notes": ["Within 1.5 eV of the Fermi level the density of states, per eV and atom and averaged over about 0.1 eV, is highest (0.71) at the upper end of that range. Within 1.5 eV of the Fermi level it is lowest (0.43) at −0.40 eV.", "The remaining notes are on the crystal's structure and ground state.", "Another structure of this formula, one from Alexandria in space group P2_1/m, lies 15 meV per atom below the crystal."]}, "run_times": {"this_property": ["Our DFT code, r²SCAN single point with density of states, 2 runs (4 atoms, 648 k-points, 3,840-point k-mesh for the density of states): 24 to 25 s each on 16 vCPUs (Intel Xeon).", "Of these, the runs added for the analysis of the shells (methods run: r²SCAN) used 6.4 vCPU-minutes.", "Of these, the runs added for the analysis of the Fermi level (methods run: r²SCAN) used 6.7 vCPU-minutes.", "A calculation may also rest on runs that weren't added for it."]}}